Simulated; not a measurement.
{"reaction": "[Ge(OH)₅]⁻ + H₃PO₄ ⇌ [Ge(HPO₄)(OH)₃]⁻ + 2 H₂O", "what": "Exchange of hydroxide, oxide or water for H₃PO₄, to give Ge(IV) with 1 × phosphate, at a net charge of −1", "ligand": {"name": "phosphate", "as_a_neutral_molecule": "H₃PO₄", "SMILES_without_its_movable_protons,_and_with_its_donors_numbered": "[O-:1]P([O-:2])([O-:3])=[O:4]"}, "about": "An equilibrium in water at 25 °C and infinite dilution, of the sort that decides what wet etches, cleans and polishes dissolve and keep in solution. A complex here has one central atom, and is given in its lowest form found, with whatever number of bound waters that has. Ions and ligands are crossed to fill series, so many of these species would really precipitate, polymerise or react further, or form too slowly to be seen, and none of that is considered.", "series": ["Exchange of hydroxide, oxide or water for H₃PO₄, to give M(IV) with 1 × phosphate, at a net charge of −1", "Exchange of hydroxide, oxide or water for L, with a charge of 0, to give Ge(IV) with 1 × L, at a net charge of −1", "Exchange of hydroxide, oxide or water for H₃PO₄, to give Ge(IV) with n × phosphate, at a net charge of −1", "Exchange of hydroxide, oxide or water for H₃PO₄, to give Ge(IV) with 1 × phosphate, at a net charge of q"], "method": {"solvent": "There are two models of the water, both inside a continuum. The fuller one gives each solute 12 explicit outer waters, beyond any that are bound to its centre. The other has no outer waters. The continuum has no hydrogen bonds, and hydrates small or highly charged ions too weakly, so without outer waters a reaction that neutralises charge is often too favourable by many powers of ten.", "structures": "The learned potential OrbMol-v2, with a cheap continuum and corrections from DFT, searched the number of bound waters, the donors, the protons' places, the shape and the conformation. The lowest forms were then relaxed in B3LYP-D4 by PySCF, in C-PCM water with SMD's radii, with def2-SVP on H to F, def2-TZVP on heavier atoms (less the main groups' f functions), and diffuse functions on N, chalcogens and halogens. They were ranked by their free energy in ωB97M-V, the main method, less 8 kJ/mol for each bound water, which is our estimate of its gain from outer waters. The lowest was given outer waters, as were any close second and any likely form with one or two more bound waters, which may last only among outer ones. The lowest of those was then taken, by that method and the potential's vibrations, or by DFT's own where those were in doubt. It's used in every method. The model with no outer waters uses the form from which that cluster was begun, which needn't be its own lowest. Except under its clusters, a species is described below as it is with no outer waters.", "outer_waters": "The learned potential searched about 250 arrangements of the outer waters on that form, and B3LYP-D4 relaxed the whole of the likeliest cluster in which the solute keeps its protons and ligands. Its vibrations are from one-sided differences of DFT's forces, less the potential's estimate of their anharmonic error. A solute X has the chemical potential of X(H₂O)₁₂, less that of (H₂O)₁₂ at a twelfth of the liquid's concentration. One minimum so stands for the liquid's many arrangements. Bound waters may come off as it relaxes, which leaves more than 12 outer ones, and those further ones are subtracted at water's own chemical potential. The solute's conformation isn't searched again among the waters, so it may keep an inner hydrogen bond that they would really open. A free ligand, or an ion with only water's ligands, usually has the mean of two or three independent searches. Any CCSD(T) value with outer waters is ωB97M-V's, plus what CCSD(T) changes in the reaction without them, in which each proton is for this counted as H₃O⁺ less H₂O. There is none if a species has another form among the waters.", "free_energies": "All methods share the terms for nuclear motion: a rigid rotor with B3LYP-D4's unscaled harmonic vibrations, from differences of its forces, with Grimme's free-rotor entropy for modes under about 100 cm⁻¹. Small imaginary wavenumbers, which waters' nearly free turns often give, count as real. The terms include the spin's multiplicity and the symmetry number, which for a complex and its clusters is that of its donors on the nearest ideal polyhedron, halved if it's chiral and its ligand isn't. A linear complex has the whole molecule's, if that is larger. Other forms, conformers and orbital degeneracy aren't counted. Solutes are at 1 mol/L, and water is the pure liquid.", "energies": "Final energies are single points by PySCF, in the def2-TZVPD basis with density fitting, in SMD's continuum of water at 25 °C, with SMD18's radii for Br and I and at least 2 Å for each metal. Elements past Kr have def2's scalar-relativistic core potentials, and there is no other relativity, no spin–orbit coupling and no counterpoise correction. The second continuum is C-PCM, with 1.2 times the van der Waals radii (1.32 Å for H, and at least 2.4 Å for metals) and no surface tensions. The values in a vacuum are on the same structures. There most ions with two or more negative charges don't bind their last electrons, which only the basis holds in. CCSD(T) is a composite estimate of its basis limit in a vacuum, with ωB97M-V's solvation energy added: Hartree–Fock in quadruple zeta, MP2's correlation extrapolated from triple and quadruple zeta (both by PySCF), and Psi4's DLPNO-CCSD(T) less its local MP2 in triple zeta, with its normal cut-offs, but for a tight one on pairs and looser ones on triples. The bases are jun-cc-pV(n+d)Z for H, B to F and Al to Cl, cc-pwCVnZ for the d block, and aug-cc-pwCVnZ less its highest diffuse shell for the heavier p block, with core potentials from Cu on. The d block's outer cores and the heavier p block's d shells are correlated, and other cores are frozen. On 14 small reactions of ours, the local approximation was 0.014 eV (0.6% of their mean size) from canonical CCSD(T) on average, and at most 0.04 eV (3%), and bound every complex a little too weakly.", "water": "With outer waters, a water molecule's chemical potential is the step from (H₂O)₁₂ to (H₂O)₁₃, by the means of about 16 searches of each. Without them, it's that of one molecule in the continuum, at 55.34 mol/L.", "properties": "Charges, spins and Wiberg's bond orders are of ωB97M-V's orbitals in SMD, in intrinsic atomic orbitals that are built on the free atoms' Hartree–Fock orbitals. The frontier levels are that calculation's too, where the lowest empty one is often a diffuse state, and the dipole is about the centre of mass.", "tests": "Of 464 species that were searched again with twice the starts, 13 came out over 14 kJ/mol lower with outer waters, which is 2.5 powers of ten in a constant, and 13 as much higher. The largest fall was 25 kJ/mol. Of 925 searches of outer waters on ions that had several, 1 ended over 25 kJ/mol above their middle one, or the lower of two. Such a stray is left out, but wouldn't be noticed in a complex with a ligand, which nearly always has only one. In 189 reactions with no outer waters, ωB97M-V/def2-QZVPPD was 2.9 kJ/mol from the main method on average (4.2% of their free energies' mean size). In 189 reactions with no outer waters, ωB97M-V by Psi4 was 0.9 kJ/mol from the main method on average (1.3% of their free energies' mean size).", "runs": "The runs below include those on rival forms, whose warnings needn't apply to the forms that are used."}, "results": [{"model": "with 12 outer waters", "equation": "[Ge(OH)₅]⁻ + H₃PO₄ ⇌ [Ge(HPO₄)(OH)₃]⁻ + 2 H₂O", "known_error": "We found too few measured constants of this sort to check it. As a rough guide, this is the check of our binding constants. Against 553 binding constants that were measured, or follow from measured constants, ωB97M-V's values with 12 outer waters were 2.5 powers of ten off on average (50% of their mean size), with a mean error of +1.8.", "scatter": "Independent searches of one solute's outer waters scatter by about 6 kJ/mol, which here is a standard deviation of about 1.3 in the value.", "log₁₀ K of exchange": {"ωB97M-V": 4.0, "PBE0-D3(BJ)": 4.6, "r²SCAN-D4": 0.8, "CCSD(T)": 6.6}, "agreement": "The 4 methods agree in sign, and span 5.8, or 145% of ωB97M-V's value. They share the structures and the model of the water, whose errors aren't in that spread."}, {"model": "with no outer waters", "equation": "[Ge(OH)₅]⁻ + H₃PO₄ ⇌ [Ge(HPO₄)(OH)₃]⁻ + 2 H₂O", "known_error": "We found too few measured constants of this sort to check it. As a rough guide, this is the check of our binding constants. Against 553 binding constants that were measured, or follow from measured constants, ωB97M-V's values with no outer waters were 9.3 powers of ten off on average (185% of their mean size), with a mean error of +9.3.", "log₁₀ K of exchange": {"ωB97M-V": 10.8, "PBE0-D3(BJ)": 11.9, "r²SCAN-D4": 9.9, "LC-ωPBE-D3(BJ)": 12.3, "CCSD(T)": 13.4}, "agreement": "The 5 methods agree in sign, and span 3.5, or 32% of ωB97M-V's value. They share the structures and the model of the water, whose errors aren't in that spread.", "in_another_continuum": {"ωB97M-V in C-PCM": 11.1}}], "free_energy's_parts_kJ_per_mol": {"ωB97M-V energy in a vacuum": -54.4, "ωB97M-V SMD solvation": 10.9, "B3LYP-D4 nuclear motion, with spin and symmetry": -18.2, "total with no outer waters": -61.8, "ωB97M-V change to the model with outer waters": 39.1, "total with 12 outer waters": -22.7}, "species": [{"species": "[Ge(OH)₅]⁻", "spin": "singlet", "coordination_number": 5, "shape": "trigonal bipyramidal", "bonds_to_the_centre": [{"donor": "OH", "B3LYP-D4_lengths_Å": [1.829, 1.829, 1.833, 1.875, 1.911], "ωB97M-V_bond_orders": [0.68, 0.67, 0.67, 0.6, 0.57]}], "ωB97M-V_charges_e": {"Ge": 1.7, "OH, on average": -0.54}, "most_positive_proton": {"on": "O", "ωB97M-V_charge_e": 0.395, "B3LYP-D4_bond_length_Å": 0.97}, "ωB97M-V_levels_eV": {"highest filled": -10.426, "lowest empty": 0.683}, "ωB97M-V_dipole_D": 5.75, "ωB97M-V_SMD_solvation_energy_kJ_per_mol": -310.9, "CCSD_T1_diagnostic": 0.0137, "B3LYP-D4_zero_point_energy_kJ_per_mol": 178.2, "B3LYP-D4_symmetric_stretch_of_the_bonds_to_the_centre_cm⁻¹": 607, "symmetry_number": 6, "searched": {"relaxations by the learned potential": 264, "constitutions ranked by DFT": 7, "forms that DFT began to relax": 7}, "other_forms": [{"form": "[GeO(OH)₃]⁻", "spin": "singlet", "shape": "tetrahedral", "donors": {"OH": 3, "O": 1}, "free_energy_above_it_with_no_outer_waters_kJ_per_mol": {"ωB97M-V": 12.7, "PBE0-D3(BJ)": 8.2, "r²SCAN-D4": 15.8, "LC-ωPBE-D3(BJ)": 8.3}}], "its_clusters_with_outer_waters": [{"hydrogen_bonds_given_to_the_outer_waters": 5, "hydrogen_bonds_taken_from_them": 7, "ωB97M-V_charge_on_them_e": -0.33, "B3LYP-D4_bonds_to_the_centre_Å": {"OH": [1.814, 1.826, 1.83, 1.887, 1.918]}, "ωB97M-V_chemical_potential_less_that_with_no_outer_waters_kJ_per_mol": -2.9}, {"hydrogen_bonds_given_to_the_outer_waters": 3, "hydrogen_bonds_taken_from_them": 6, "ωB97M-V_charge_on_them_e": -0.33, "B3LYP-D4_bonds_to_the_centre_Å": {"OH": [1.812, 1.829, 1.837, 1.879, 1.902]}, "ωB97M-V_chemical_potential_less_that_with_no_outer_waters_kJ_per_mol": -7.5}, {"hydrogen_bonds_given_to_the_outer_waters": 5, "hydrogen_bonds_taken_from_them": 6, "ωB97M-V_charge_on_them_e": -0.28, "B3LYP-D4_bonds_to_the_centre_Å": {"OH": [1.824, 1.827, 1.827, 1.871, 1.932]}, "ωB97M-V_chemical_potential_less_that_with_no_outer_waters_kJ_per_mol": 8.0}]}, {"species": "H₃PO₄", "spin": "singlet", "the_ligands'_movable_protons_are_on": {"phosphoryl O": 3}, "most_positive_proton": {"on": "O", "ωB97M-V_charge_e": 0.447, "B3LYP-D4_bond_length_Å": 0.974}, "ωB97M-V_most_negative_donor's_charge_e": -1.07, "ωB97M-V_levels_eV": {"highest filled": -11.411, "lowest empty": 0.732}, "ωB97M-V_dipole_D": 5.22, "ωB97M-V_SMD_solvation_energy_kJ_per_mol": -77.8, "CCSD_T1_diagnostic": 0.0125, "B3LYP-D4_zero_point_energy_kJ_per_mol": 125.3, "symmetry_number": 1, "searched": {"relaxations by the learned potential": 176, "constitutions ranked by DFT": 1, "forms that DFT began to relax": 5}, "its_clusters_with_outer_waters": [{"hydrogen_bonds_given_to_the_outer_waters": 3, "hydrogen_bonds_taken_from_them": 3, "ωB97M-V_charge_on_them_e": 0.23, "ωB97M-V_chemical_potential_less_that_with_no_outer_waters_kJ_per_mol": -22.8}, {"hydrogen_bonds_given_to_the_outer_waters": 3, "hydrogen_bonds_taken_from_them": 5, "ωB97M-V_charge_on_them_e": 0.2, "ωB97M-V_chemical_potential_less_that_with_no_outer_waters_kJ_per_mol": -31.6}, {"hydrogen_bonds_given_to_the_outer_waters": 3, "hydrogen_bonds_taken_from_them": 4, "ωB97M-V_charge_on_them_e": 0.23, "ωB97M-V_chemical_potential_less_that_with_no_outer_waters_kJ_per_mol": -32.0}]}, {"species": "[Ge(HPO₄)(OH)₃]⁻", "spin": "singlet", "coordination_number": 4, "shape": "tetrahedral", "bonds_to_the_centre": [{"donor": "phosphoryl O of HPO₄", "B3LYP-D4_lengths_Å": [1.788], "ωB97M-V_bond_orders": [0.7]}, {"donor": "OH", "B3LYP-D4_lengths_Å": [1.764, 1.769, 1.773], "ωB97M-V_bond_orders": [0.81, 0.79, 0.78]}], "ωB97M-V_charges_e": {"Ge": 1.8, "HPO₄": -1.42, "OH, on average": -0.46}, "the_ligands'_movable_protons_are_on": {"phosphoryl O": 1}, "most_positive_proton": {"on": "O", "ωB97M-V_charge_e": 0.426, "B3LYP-D4_bond_length_Å": 0.972}, "ωB97M-V_levels_eV": {"highest filled": -10.313, "lowest empty": 0.553}, "ωB97M-V_dipole_D": 13.81, "ωB97M-V_SMD_solvation_energy_kJ_per_mol": -316.2, "CCSD_T1_diagnostic": 0.0139, "B3LYP-D4_zero_point_energy_kJ_per_mol": 178.8, "symmetry_number": 3, "searched": {"relaxations by the learned potential": 440, "constitutions ranked by DFT": 32, "forms that DFT began to relax": 12}, "other_forms": [{"form": "[Ge(H₂PO₄)(OH)₄]⁻", "spin": "singlet", "shape": "trigonal bipyramidal", "donors": {"phosphoryl O of H₂PO₄": 1, "OH": 4}, "the_ligands'_movable_protons_are_on": {"phosphoryl O": 2}, "free_energy_above_it_with_no_outer_waters_kJ_per_mol": {"ωB97M-V": 2.1, "PBE0-D3(BJ)": 5.5, "r²SCAN-D4": -2.9, "LC-ωPBE-D3(BJ)": 7.8}}, {"form": "[Ge(H₂PO₄)(OH)₄(H₂O)]⁻", "spin": "singlet", "shape": "octahedral", "donors": {"phosphoryl O of H₂PO₄": 1, "OH": 4, "H₂O": 1}, "the_ligands'_movable_protons_are_on": {"phosphoryl O": 2}, "free_energy_above_it_with_no_outer_waters_kJ_per_mol": {"ωB97M-V": 29.6, "PBE0-D3(BJ)": 36.0, "r²SCAN-D4": 20.1, "LC-ωPBE-D3(BJ)": 40.3}}], "B3LYP-D4_harmonic_wavenumbers_cm⁻¹": "11i 42 132 149 170 185 210 229 233 241 259 304 374 422 475 517 614 632 683 707 722 812 887 924 931 1014 1055 1153 1227 3294 3756 3768 3771", "B3LYP-D4_atoms_Å": "Ge 0.000 0.000 0.000; O -1.987 -1.130 2.252; P -1.396 0.172 2.721; O -0.535 0.800 1.507; O -2.279 1.237 3.274; O -0.277 -0.115 3.852; O -0.936 -1.481 -0.208; O 1.739 -0.236 0.256; O -0.337 1.025 -1.401; H 0.308 -0.862 3.638; H -1.440 -1.595 0.642; H 2.199 -0.546 -0.542; H 0.299 1.755 -1.489", "forms_compared_with_outer_waters": {"about": "Each is from its own search, and as DFT left it. Their free energies are by ωB97M-V and the learned potential's vibrations, and are unsure by about 10 kJ/mol. ", "forms": [{"form": "[Ge(HPO₄)(OH)₃]⁻", "spin": "singlet", "shape": "tetrahedral", "donors": {"phosphoryl O of HPO₄": 1, "OH": 3}, "the_ligands'_movable_protons_are_on": {"phosphoryl O": 1}, "free_energy_kJ_per_mol": 0}, {"form": "[Ge(H₂PO₄)(OH)₄]⁻", "spin": "singlet", "shape": "trigonal bipyramidal", "donors": {"phosphoryl O of H₂PO₄": 1, "OH": 4}, "the_ligands'_movable_protons_are_on": {"phosphoryl O": 2}, "free_energy_kJ_per_mol": 16}]}, "its_clusters_with_outer_waters": [{"hydrogen_bonds_given_to_the_outer_waters": 3, "hydrogen_bonds_taken_from_them": 7, "ωB97M-V_charge_on_them_e": -0.17, "B3LYP-D4_bonds_to_the_centre_Å": {"phosphoryl O of HPO₄": [1.79], "OH": [1.764, 1.771, 1.771]}, "ωB97M-V_chemical_potential_less_that_with_no_outer_waters_kJ_per_mol": -8.6}], "the_first_cluster's_B3LYP-D4_atoms_Å": "Ge 0.000 0.000 0.000; O -2.412 -1.387 1.552; P -1.727 -0.420 2.493; O -0.486 0.229 1.708; O -2.562 0.688 3.066; O -1.039 -1.195 3.696; O -0.750 -1.520 -0.516; O 1.767 -0.107 -0.042; O -0.554 1.352 -0.989; H -0.301 -1.852 3.409; H -1.505 -1.667 0.123; H 2.108 0.805 -0.225; H 0.160 2.030 -1.004; O 0.511 -3.809 0.516; H 1.357 -4.003 0.085; H 0.151 -3.032 0.034; O 0.372 0.378 5.597; H 1.044 0.814 5.025; H -0.091 -0.233 4.987; O 1.084 3.329 2.055; H 1.458 2.675 2.689; H 0.104 3.239 2.125; O 2.206 1.491 3.823; H 2.493 0.682 3.327; H 3.011 1.846 4.228; O 2.779 -0.783 2.421; H 2.503 -0.567 1.497; H 3.709 -1.051 2.364; O -3.670 0.570 7.353; H -3.078 1.031 6.706; H -3.983 1.272 7.942; O -2.024 1.792 5.532; H -1.126 1.414 5.676; H -2.271 1.419 4.653; O -1.687 3.164 2.177; H -2.039 3.813 2.804; H -2.018 2.293 2.501; O 0.903 -2.728 3.020; H 1.628 -2.079 2.856; H 0.754 -3.155 2.140; O 1.865 2.604 -0.400; H 2.465 3.250 -0.801; H 1.630 2.948 0.508; O -4.815 -2.549 2.119; H -4.681 -3.497 1.971; H -3.936 -2.140 1.926; O -1.489 -1.756 -3.207; H -1.284 -2.669 -3.455; H -1.233 -1.694 -2.261"}], "run_times": ["a search by a learned potential (OrbMol-v2, with a cheap continuum), with single points by B3LYP-D4 in C-PCM water in PySCF, 3 runs (3 to 11 atoms): 18 to 78 s each on 8 vCPUs (AMD EPYC, Intel Xeon).", "relaxation of the likeliest forms by B3LYP-D4 in C-PCM water, in PySCF, 3 runs (3 to 11 atoms): 17 to 216 s each on 4 vCPUs (AMD EPYC).", "a search by a learned potential (OrbMol-v2, with a cheap continuum), with single points and forces by B3LYP-D4 in C-PCM water in PySCF (14 atoms): 85 s on 8 vCPUs (Intel Xeon).", "relaxation of the likeliest forms by B3LYP-D4 in C-PCM water, in PySCF, 3 runs (14 to 19 atoms): 85 to 468 s each on 8 vCPUs (AMD EPYC, Intel Xeon).", "vibrations by B3LYP-D4 in C-PCM water, in PySCF, 4 runs (3 to 11 atoms): 5 to 200 s each on 4 vCPUs (AMD EPYC).", "def2-TZVPD single points in PySCF, in four functionals in SMD water, and in ωB97M-V also in C-PCM and a vacuum, 14 runs (3 to 19 atoms): 11 to 501 s each on 4 vCPUs (AMD EPYC, Intel Xeon).", "a search for forms with more bound waters by a learned potential (OrbMol-v2, with a cheap continuum), with single points by B3LYP-D4 in C-PCM water in PySCF, 2 runs (14 to 19 atoms): 29 to 55 s each on 8 vCPUs (AMD EPYC).", "a search of outer waters by a learned potential (OrbMol-v2, with a cheap continuum), 8 runs (44 to 52 atoms): 655 to 1,232 s each on 32 vCPUs (AMD EPYC).", "relaxation with outer waters by B3LYP-D4 in C-PCM water, in PySCF, 8 runs (44 to 52 atoms): 436 to 1,096 s each on 16 vCPUs (AMD EPYC, Intel Xeon).", "vibrations with outer waters by B3LYP-D4 in C-PCM water, in PySCF, 11 runs (44 to 49 atoms): 1,013 to 1,952 s each on 32 vCPUs (AMD EPYC, Intel Xeon).", "def2-TZVPD single points in PySCF, in three functionals in SMD water, 7 runs (44 to 49 atoms): 518 to 1,030 s each on 16 vCPUs (AMD EPYC, Intel Xeon).", "a search by a learned potential (OrbMol-v2, with a cheap continuum), with single points and forces by B3LYP-D4 in C-PCM water in PySCF, 2 runs (19 atoms): 159 to 324 s each on 16 vCPUs (AMD EPYC, Intel Xeon).", "vibrations by B3LYP-D4 in C-PCM water, in PySCF, 3 runs (13 to 19 atoms): 191 to 418 s each on 16 vCPUs (AMD EPYC).", "def2-TZVPD single points in PySCF, in three functionals in SMD water (52 atoms): 837 s on 32 vCPUs (AMD EPYC)."]}